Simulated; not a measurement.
{"formula": "PSe", "space_group": "P2_1/c", "property": "surface energy and band edges", "of": {"face": "(1 0 -1)", "termination": "Se, with P at 0.97 Å beneath it as cut"}, "method": {"name": "r²SCAN+rVV10 on a slab, with HSE06 for the band edges that are marked so", "program": "dft", "known_error": "In our tests on ten faces, ionisation energies were on average 0.4 eV off in HSE06 and 0.8 in r²SCAN, and up to 1.1 and 1.7 too low (MgO), and seven faces' affinities 0.3 and 0.4 eV off on average, and up to 0.9 and 1.2; the surface energy is untested."}, "notes": ["Layers, chains or molecules can stay where the learned potential left them, with forces under the limit, so the outer atoms' moves are unsure.", "The cut breaks no bond between nearest neighbours.", "The slab is bare and stoichiometric. A learned potential (PET-OMat) chose its cut and starting positions, from which r²SCAN+rVV10 relaxed it, with its middle held. A reconstruction may have been missed.", "The remaining notes are on the crystal's structure and ground state.", "The gap in r²SCAN+rVV10 is typically 20 to 30% too narrow, by our tests."], "caution": "The crystal's structure or ground state is in some doubt; see the notes after the results.", "values": {"surface_energy_J_per_m2": 0.15, "ionisation_energy_eV": 5.78, "electron_affinity_eV": 3.48, "ionisation_energy_hse06_eV": 6.09, "electron_affinity_hse06_eV": 3.18, "gap_at_face_eV": 2.3, "tensile_surface_stress_averaged_over_directions_N_per_m": 0.1, "outer_atoms_move_out_from_slab_middle_A": {"Se": 0.1}}, "structure": {"cell": {"a": 11.145, "b": 7.328, "c": 11.443, "beta": 115.52}, "sites": [["P", "4e", 0.17, 0.1941, 0.2413], ["P", "4e", 0.1747, 0.6295, 0.3061], ["P", "4e", 0.2648, 0.0062, 0.1565], ["P", "4e", 0.3271, 0.6922, 0.9467], ["Se", "4e", 0.1059, 0.7141, 0.6149], ["Se", "4e", 0.1945, 0.0521, 0.428], ["Se", "4e", 0.3274, 0.0801, 0.8069], ["Se", "4e", 0.4393, 0.6078, 0.8308]], "relaxed_in": "r²SCAN+rVV10", "starting_structure": "a calculated one from the Materials Project", "slab": {"atoms": 96, "thickness_A": 28.6, "surface_cell": {"a": 7.33, "b": 12.05, "gamma": 90.0}}}, "ground_state": {"method": "r²SCAN+rVV10", "program": "dft", "energy_above_hull_meV_per_atom": 0, "magnetic_order": "none"}, "notes_on_the_results": {"notes": ["The remaining notes are on the crystal's structure and ground state.", "Learned potentials relaxed some other structures of this formula and put them higher, and DFT didn't calculate them, so one may still be lower."]}, "run_times": {"this_property": ["The learned potential PET-OMat, first guess at the structure, which DFT may not use (32 atoms): 10 s on 4 vCPUs (AMD EPYC).", "The learned potential PET-OMat, screening and relaxations of candidate slabs, 4 runs: from 84 s (at most 128 atoms, 1 face) to 7.8 min (at most 128 atoms, 13 faces) on 16 vCPUs (Intel Xeon), summing to 16 min.", "r²SCAN+rVV10 relaxation in a fixed cell, 8 runs (6 k-points, cell with vacuum): from 27 s (32 atoms, 7 steps) to 2.6 min (64 atoms, 7 steps) on 16 vCPUs, summing to 10 min.", "r²SCAN+rVV10 single point, 15 runs: from 8 s (32 atoms, 18 k-points) to 44 s (96 atoms, 6 k-points, cell with vacuum) on 16 vCPUs, summing to 5.4 min.", "r²SCAN+rVV10 single point with band energies, 6 runs: from 10 s (32 atoms, 12 k-points, bands at 1 k-point) to 2.6 min (96 atoms, 6 k-points, bands at 14 k-points, cell with vacuum) on 16 vCPUs, summing to 7.2 min.", "HSE06 single point with band energies (32 atoms, 12 k-points, bands at 3 k-points): 45 s on 32 vCPUs (AMD EPYC).", "HSE06 single point, 4 runs (cell with vacuum): from 32 s (32 atoms, 4 k-points) to 2.1 min (64 atoms, 4 k-points) on 16 vCPUs (AMD EPYC), summing to 5.9 min.", "Together these used 12 vCPU-hours.", "These runs were for 4 cuts of its faces together."]}}